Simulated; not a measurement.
{"material": "amorphous In₆₀Ga₃₂Zn₈ oxide", "family": "amorphous oxide semiconductors", "design": {"base": "In", "second": "Zn", "second_percent": 8, "third": "Ga", "third_percent": 32, "fourth": null, "fourth_percent": 0}, "nominal_atomic_percent": {"Ga": 13.01, "In": 24.39, "O": 59.35, "Zn": 3.25}, "method": "One cell of this glass, which learned potentials quenched from the melt and DFT then relaxed. One cell's values scatter about the glass's. Springs kept the hot anions from pairing. So fast a quench leaves more disorder than a real glass has, and the composition may really crystallise or unmix. VASP then calculated the cells in r²SCAN+rVV10 at one k-point, without spin. A cell counts as relaxed if no force is over 0.15 eV/Å. A learned potential proposes how the ions follow a strain or a field, and directions in which it slides are pinned. That can leave one cell's modulus a fifth too high. The moduli are Voigt's averages, an upper bound. Neighbours are counted within 1.32 times the cation's usual distance to its three nearest anions, and their means are over the cations. The mean bond length averages each kind of bond's median. The formation energy is from the elements' crystals and molecules, whose runs had their own cutoff and k-meshes, with no correction. The electrons' responses are plain r²SCAN's. The spectrum is of independent electrons on a finer mesh, with the empty bands raised by HSE06's shift. Tauc's line is fitted where α is 30,000 to 200,000 per cm, and no gap is given where it ends well below the cells' lowest transitions. The index is at 633 nm, from ε∞ in a finite field, with that spectrum's dispersion.", "check_against_measurements": {"summary": "Against measurements on dense films and bulk glasses of oxides and oxynitrides, this method's mean error, and its root-mean-square error in a change, were: density 1% low and 5% (45 cases); Young's modulus 18% low and 21% (29 cases); index 1% high and 3% (34 cases); dielectric constant κ 3% low and 37% (76 cases); Tauc gap 13% low and 23% (31 cases, and 1 with no value). Over amorphous materials of all sorts, they were 1% high and 2% for 50 bond lengths, and 1% high and 13% for 53 coordination numbers. No formation energy or thermal conductivity was compared.", "properties": {"density": {"bar": "met", "least_change_taken_as_resolved": "12%"}, "Young's modulus": {"bar": "missed, with an error in a change of 21% (23% among films), against a bar of 11% and 64% for predicting no change", "least_change_taken_as_resolved": "26%"}, "refractive index": {"bar": "missed, with an error in a change of 4.1% among films, against a bar of 3.5% and 19% for predicting no change", "least_change_taken_as_resolved": "7%"}, "dielectric constant κ": {"bar": "missed, with an error in a change of 37% (45% among films), against a bar of 15% and 90% for predicting no change", "least_change_taken_as_resolved": "57%"}, "mean bond length": {"bar": "missed, with an error in a change of 2.7% among films, against a bar of 2% and 22% for predicting no change", "least_change_taken_as_resolved": "4%"}, "mean coordination number": {"bar": "missed, with an error in a change of 13% (15% among films), against a bar of 10% and 69% for predicting no change", "least_change_taken_as_resolved": "17%"}}}, "atoms_in_the_cell": {"Ga": 13, "In": 25, "O": 60, "Zn": 3}, "density_g_per_cm3": 6.424, "youngs_modulus_gpa": 112.935, "mean_coordination": 5.195, "mean_bond_length_angstrom": 2.076, "formation_energy_ev_per_atom": -1.855, "bulk_modulus_gpa": 102.903, "shear_modulus_gpa": 42.873, "failures": [], "structure_from_the_learned_potential": {"cubic_cell_side_angstrom": 10.882, "positions_angstrom": {"Ga": [[10.122, 2.457, 6.852], [4.098, 9.14, 4.072], [8.718, 4.915, 6.81], [2.838, 6.46, 8.369], [1.665, 4.051, 1.301], [8.053, 3.126, 4.264], [6.2, 5.24, 3.959], [2.026, 3.907, 6.383], [3.183, 1.111, 6.537], [8.676, 0.19, 4.423], [0.231, 1.2, 9.562], [2.682, 9.018, 6.488], [5.721, 7.91, 9.205]], "In": [[6.449, 4.817, 9.368], [9.044, 2.905, 0.893], [4.339, 2.842, 4.403], [0.315, 4.601, 9.389], [0.752, 1.961, 3.848], [9.063, 7.666, 9.473], [6.488, 2.585, 7.037], [8.757, 8.311, 2.485], [5.945, 10.244, 6.953], [10.376, 4.956, 3.498], [7.572, 5.843, 1.077], [2.809, 5.839, 3.614], [6.65, 0.46, 2.224], [6.003, 0.813, 10.003], [3.338, 2.963, 9.475], [3.192, 9.763, 9.859], [5.106, 6.961, 6.37], [0.497, 6.739, 6.312], [0.343, 7.138, 0.979], [10.614, 10.457, 1.11], [8.253, 8.075, 6.103], [5.173, 8.648, 1.505], [3.132, 0.952, 1.412], [5.415, 3.437, 1.501], [0.451, 9.306, 4.332]], "O": [[5.481, 5.126, 0.333], [2.963, 7.131, 6.504], [1.376, 5.292, 7.511], [7.906, 10.2, 5.901], [5.506, 9.868, 3.223], [5.48, 2.934, 9.027], [0.974, 10.433, 10.021], [0.749, 8.77, 6.456], [3.858, 0.985, 10.211], [0.856, 6.358, 4.335], [4.608, 4.686, 3.086], [6.588, 6.642, 5.032], [4.802, 6.375, 8.363], [8.871, 4.753, 4.971], [6.22, 3.599, 5.022], [2.197, 8.16, 8.856], [3.322, 4.588, 5.307], [2.672, 1.665, 4.835], [7.424, 1.419, 3.871], [5.056, 1.2, 6.228], [2.983, 2.726, 7.403], [6.92, 2.078, 0.759], [9.567, 8.605, 0.431], [6.671, 8.165, 7.442], [9.78, 3.906, 7.963], [7.196, 6.919, 9.891], [4.011, 7.509, 3.24], [7.088, 0.788, 8.195], [1.222, 2.689, 9.463], [0.473, 3.154, 5.678], [9.409, 6.606, 7.122], [0.402, 8.819, 2.304], [10.881, 4.107, 0.581], [8.214, 4.44, 10.595], [1.129, 1.005, 2.01], [8.469, 2.291, 6.05], [10.412, 0.966, 7.855], [5.137, 9.688, 8.893], [4.749, 1.742, 2.589], [9.767, 1.168, 10.859], [4.617, 9.032, 5.888], [3.325, 9.806, 1.102], [1.409, 3.918, 3.127], [6.902, 7.472, 2.086], [8.729, 10.403, 2.611], [2.706, 5.108, 9.687], [9.477, 8.239, 4.477], [9.61, 2.967, 3.022], [9.48, 9.135, 8.149], [10.498, 0.362, 4.686], [2.457, 9.672, 4.676], [6.373, 10.192, 0.523], [9.57, 6.281, 2.063], [7.232, 4.361, 2.666], [2.106, 5.953, 1.452], [2.692, 10.557, 7.527], [4.493, 7.743, 10.649], [7.03, 4.628, 7.413], [10.801, 6.587, 9.873], [3.192, 3.154, 0.808]], "Zn": [[0.549, 9.301, 8.409], [8.769, 10.848, 7.706], [3.719, 6.038, 0.241]]}}, "structure_relaxed_by_dft": {"cubic_cell_side_angstrom": 10.844, "positions_angstrom": {"Ga": [[10.102, 2.439, 6.817], [4.09, 9.114, 4.077], [8.683, 4.897, 6.793], [2.817, 6.421, 8.336], [1.666, 4.042, 1.289], [8.022, 3.135, 4.235], [6.19, 5.255, 3.907], [2.029, 3.905, 6.356], [3.153, 1.095, 6.495], [8.638, 0.216, 4.421], [0.236, 1.194, 9.536], [2.669, 8.96, 6.499], [5.705, 7.888, 9.174]], "In": [[6.402, 4.809, 9.319], [8.995, 2.89, 0.889], [4.347, 2.822, 4.392], [0.289, 4.589, 9.371], [0.739, 1.964, 3.822], [9.043, 7.645, 9.427], [6.458, 2.581, 7.0], [8.701, 8.273, 2.489], [5.923, 10.208, 6.925], [10.35, 4.947, 3.473], [7.568, 5.819, 1.046], [2.806, 5.81, 3.612], [6.623, 0.447, 2.213], [5.981, 0.793, 9.964], [3.328, 2.942, 9.442], [3.178, 9.718, 9.848], [5.091, 6.894, 6.343], [0.471, 6.706, 6.288], [0.363, 7.142, 0.98], [10.55, 10.419, 1.11], [8.222, 8.041, 6.082], [5.149, 8.59, 1.521], [3.113, 0.936, 1.431], [5.39, 3.414, 1.48], [0.452, 9.28, 4.321]], "O": [[5.472, 5.117, 0.334], [2.949, 7.06, 6.45], [1.35, 5.265, 7.495], [7.859, 10.156, 5.872], [5.526, 9.815, 3.241], [5.456, 2.918, 8.989], [0.98, 10.384, 10.014], [0.732, 8.732, 6.421], [3.84, 0.969, 10.192], [0.86, 6.349, 4.314], [4.596, 4.67, 3.052], [6.592, 6.642, 5.008], [4.784, 6.331, 8.341], [8.852, 4.762, 4.949], [6.21, 3.617, 4.999], [2.212, 8.154, 8.759], [3.357, 4.577, 5.303], [2.653, 1.667, 4.792], [7.371, 1.43, 3.85], [5.031, 1.198, 6.175], [2.971, 2.711, 7.379], [6.893, 2.056, 0.743], [9.504, 8.584, 0.435], [6.646, 8.122, 7.426], [9.729, 3.869, 7.952], [7.178, 6.9, 9.873], [4.018, 7.469, 3.253], [7.059, 0.798, 8.157], [1.218, 2.691, 9.45], [0.467, 3.177, 5.637], [9.366, 6.588, 7.144], [0.428, 8.805, 2.296], [10.825, 4.095, 0.596], [8.193, 4.412, 10.516], [1.104, 1.012, 1.986], [8.439, 2.272, 6.021], [10.417, 0.936, 7.81], [5.117, 9.673, 8.86], [4.736, 1.718, 2.585], [9.708, 1.161, 10.806], [4.596, 8.978, 5.901], [3.316, 9.751, 1.138], [1.434, 3.913, 3.125], [6.853, 7.401, 2.109], [8.701, 10.369, 2.607], [2.69, 5.079, 9.671], [9.451, 8.184, 4.46], [9.59, 2.946, 3.013], [9.437, 9.12, 8.111], [10.464, 0.375, 4.694], [2.453, 9.66, 4.678], [6.341, 10.125, 0.522], [9.54, 6.267, 2.041], [7.231, 4.333, 2.633], [2.104, 5.945, 1.46], [2.653, 10.527, 7.52], [4.45, 7.728, 10.604], [6.978, 4.633, 7.365], [10.793, 6.587, 9.839], [3.195, 3.135, 0.806]], "Zn": [[0.544, 9.333, 8.345], [8.735, 10.828, 7.665], [3.708, 6.015, 0.255]]}}, "run_times": ["melt and quench on the learned potential PET-MAD-S 1.6 (with VASP's single points, to correct its pressure), 6 runs (96 to 101 atoms): 2,501 to 5,244 s each on 16 vCPUs (AMD EPYC, Intel Xeon).", "r²SCAN+rVV10 relaxation in VASP, 6 runs (96 to 101 atoms): 828 to 9,318 s each on 16 vCPUs (AMD EPYC, Intel Xeon).", "r²SCAN response to a field in VASP, 4 runs (98 to 101 atoms): 2,068 to 3,673 s each on 16 vCPUs (AMD EPYC, Intel Xeon).", "r²SCAN+rVV10 force constants in VASP, 4 runs (98 to 101 atoms): 1,596 to 2,438 s each on 16 vCPUs (AMD EPYC, Intel Xeon).", "r²SCAN+rVV10 elastic constants in VASP, 6 runs (96 to 101 atoms): 2,300 to 4,075 s each on 16 vCPUs (AMD EPYC, Intel Xeon).", "HSE06 levels in VASP, 4 runs (98 to 101 atoms): 240 to 432 s each on 16 vCPUs (AMD EPYC, Intel Xeon).", "r²SCAN optical spectrum in VASP, 4 runs (98 to 101 atoms): 2,176 to 2,942 s each on 16 vCPUs (AMD EPYC)."]}